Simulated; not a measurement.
{"formula": "SrMg2Al9", "space_group": "R-3m", "property": "orbital make-up of the electronic states", "method": {"name": "r²SCAN, with Löwdin's projections of the states", "program": "our DFT code", "known_error": "In our tests on 61 crystals, our DFT code and VASP agreed within 0.05 eV on a centre and 1 point on a share nine times in ten, but another choice of orbitals often changes a share by 10 to 60% of itself, and typically moves a centre by 0.1 eV, or by 0.3 for an early metal's d and 0.7 for a metal's p."}, "notes": ["Our DFT code projects the states on free atoms' orbitals, made orthogonal by Löwdin's method, and our own script averages over energy, so counts and shares are approximate.", "A shell's centre is the mean energy of the middle 80% of its filled states, over all its element's atoms, and its marks are the means around their 10% and 90% points. Its count includes its share of the bonds, so a formally empty shell has one too.", "Energies are from the Fermi level, and states are counted down to −17 eV. A shell may have gaps between its marks, so its centre is a mean and needn't be a level. Weight in a distant band can pull a mark far out, and the centre too.", "Densities of states are of both spins, and are converged to about 5%, except beside narrow peaks and in dips. Those at the Fermi level are averaged over about 0.1 eV, so beside a steep edge they take in its tail.", "The rest of the states lies in shells that aren't named, such as most elements' outer s, or in no orbital, as between the atoms. Most metals' empty p shells aren't projected on, so their neighbours' counts and shares take in part of that weight.", "The empty d shell of Sr is projected on for the shares, and not for the counts.", "The d shell of Sr is wide enough to take in part of the neighbours' states, so its weight at the Fermi level can be too high."], "structure": {"cell": {"a": 5.559, "c": 26.222}, "sites": [["Sr", "3a", 0, 0, 0], ["Mg", "6c", 0, 0, 0.145], ["Al", "3b", 0, 0, 0.5], ["Al", "6c", 0, 0, 0.335], ["Al", "18h", 0.1638, 0.8362, 0.2481]], "relaxed_in": "r²SCAN", "starting_structure": "a calculated one from the Alexandria database"}, "values": {"filled_shells": {"Al 3p": {"electrons_per_atom": 2.4, "centre_eV": -3.66, "lower_mark_eV": -7.7, "upper_mark_eV": -0.7}}, "states_at_the_fermi_level_per_eV_per_atom": 0.44, "mean_states_per_eV_per_atom_in_ranges_from_the_fermi_level": {"−1.5 to 0 eV": 0.38, "−0.3 to 0 eV": 0.39, "0 to 0.3 eV": 0.42, "0 to 1.5 eV": 0.4}, "shares_at_the_fermi_level_percent": {"Al 3p": 57, "Sr 4d": 10, "the rest": 33}, "states_at_the_fermi_level_per_eV_per_atom_of_its_element": {"Sr 4d": 0.55, "Al 3p": 0.33}}, "ground_state": {"method": "r²SCAN", "program": "our DFT code", "energy_above_hull_meV_per_atom": 54, "magnetic_order": "none"}, "notes_on_the_results": {"notes": ["Within 1.5 eV of the Fermi level the density of states, per eV and atom and averaged over about 0.1 eV, is highest (0.47) at −0.70 eV. Within 1.5 eV of the Fermi level it is lowest (0.25) at −1.40 eV."]}, "run_times": {"this_property": ["Our DFT code, r²SCAN single point with density of states, 2 runs (12 atoms, 8×8×8 k-mesh, 14×14×14 k-mesh for the density of states): 19 to 20 s each on 16 vCPUs (AMD EPYC).", "Of these, the runs added for the analysis of the shells (methods run: r²SCAN) used 5.1 vCPU-minutes.", "Of these, the runs added for the analysis of the Fermi level (methods run: r²SCAN) used 5.3 vCPU-minutes.", "A calculation may also rest on runs that weren't added for it."]}}